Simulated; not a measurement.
{"formula": "GdCrCl6", "space_group": "C2", "property": "effective masses", "method": {"name": "r²SCAN+U+rVV10 without spin–orbit coupling or phonons, as the bare bands' conductivity masses, averaged over each edge's carriers at 300 K", "program": "The DFT code and BoltzTraP2 26.3.1"}, "notes": ["The layers lie in the ab plane.", "A carrier's mass is the harmonic mean over directions.", "The distance to the next band is the least at one k-point, among the states within 0.1 eV of the edge.", "A density-of-states mass is that of one band with both spins which would hold as many carriers.", "Spin–orbit coupling on its heavy atoms can change the masses markedly.", "The moments are held in their order, which a real crystal may have lost at 300 K. Another order, even of nearly the same energy, can halve or double a heavy mass.", "These masses can depend strongly on the U, and with the same U two codes differed by a quarter in one of our tests. Real carriers in such a crystal may hop as small polarons, which are left out.", "Coordinates of k are in the reciprocal axes of the conventional cell.", "The remaining notes are on the crystal's structure and ground state.", "In our tests on five chlorides and bromides, the gap in r²SCAN with a U was up to 1.5 eV too narrow.", "r²SCAN+U+rVV10 can choose the wrong magnetic order, or give one to a crystal that really has none."], "caution": "Some of these results are doubtful; see the notes after them.", "values": {"electron_mass_mₑ": 4.4, "electron_masses_by_direction_mₑ": {"at 6° from [101]": 1.9, "along b": 7.2, "at 4° from [10−1]": 36}, "electron_mass_within_layers_mₑ": 6.8, "electron_density_of_states_mass_mₑ": 4.5, "effective_density_of_conduction_states_at_300_K_per_cm3": 2.4e+20, "conduction_bottom_at": "zone-boundary point k = (0, 1, 0.5)", "distance_to_the_next_conduction_band_of_its_spin_eV": 0.05, "distance_to_the_conduction_bottom_of_the_other_spin_eV": 1.12, "hole_mass_mₑ": 3.7, "hole_masses_by_direction_mₑ": {"at 12° from [101]": 1.9, "at 10° from [10−1]": 3.8, "along b": 35}, "hole_mass_within_layers_mₑ": 6.0, "hole_density_of_states_mass_mₑ": 3.8, "effective_density_of_valence_states_at_300_K_per_cm3": 1.9e+20, "valence_top_at": "near k = (0.53, 0.05, −0.53)", "distance_to_the_next_valence_band_of_its_spin_eV": 0.12, "distance_to_the_valence_top_of_the_other_spin_eV": 0.23}, "structure": {"cell": {"a": 6.455, "b": 11.175, "c": 6.194, "beta": 110.43}, "sites": [["Gd", "2a", 0, 0, 0], ["Cr", "2a", 0, 0.6679, 0], ["Cl", "4c", 0.2203, 0.6685, 0.7661], ["Cl", "4c", 0.2259, 0.8159, 0.2442], ["Cl", "4c", 0.2284, 0.519, 0.241]], "relaxed_in": "r²SCAN+U+rVV10 (U = 1 eV on Cr)", "starting_structure": "a calculated one from the Open Quantum Materials Database"}, "ground_state": {"method": "r²SCAN+U+rVV10", "program": "dft", "energy_above_hull_meV_per_atom": 52, "magnetic_order": "ferrimagnetic", "kind_of_order_is_decided_in_this_method": false}, "notes_on_the_results": {"notes": ["The remaining notes are on the crystal's structure and ground state.", "The magnetic order is undecided, since the lowest states are too close to rank with confidence.", "The gap depends on the order: in r²SCAN+U+rVV10 and on the same k-points, another state, with opposed spins and no net moment, has a gap that is 0.25 eV wider."], "on_the_method": {"known_error": "We have no test on magnets or on bands as narrow as its electrons' and holes', whose masses depend strongly on the functional and the U, and whose real carriers often hop as small polarons."}}, "run_times": {"this_property": ["r²SCAN+U+rVV10 single point with band energies, 6 runs (8 atoms, 192 k-points, spin-polarised): from 7 s (bands at 1 k-point) to 54 s (bands at 320 k-points) on 16 vCPUs, summing to 3.0 min.", "BoltzTraP2, band interpolation and Boltzmann transport (8 atoms, 9 bands, 387 irreducible k-points): 8 s on 4 vCPUs (Intel Xeon).", "Together these used 49 vCPU-minutes."]}}